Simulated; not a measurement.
{"material": "amorphous Ni₅₀Ta₃₀B₂₀", "nominal_atomic_percent": {"B": 20.0, "Ni": 50.0, "Ta": 30.0}, "how_its_cells_were_made": "The learned potential PET-MAD-S 1.6 cooled 6 melts of about 100 atoms (starting temperature 4100 to 4400 K) at 110 to 120 K/ps, with its pressure corrected to DFT's, to 45% of their starting temperature, and then to 300 K in a few ps. VASP, in r²SCAN at one k-point, without spin, then relaxed each glass's atoms and volume at 0 K. So fast a quench leaves more disorder than a real glass has, and the composition may really crystallise or unmix.", "cell": "Number 1 of 6. One cell's values scatter about the glass's.", "atoms_in_the_cell": {"B": 20, "Ni": 50, "Ta": 30}, "structure": {"method": "A learned potential's quench, relaxed in r²SCAN by VASP.", "cubic_cell_side_angstrom": 10.562, "positions_angstrom": {"B": [[0.94, 10.55, 5.96], [0.52, 5.05, 2.91], [5.74, 5.01, 9.15], [0.26, 6.74, 3.21], [7.92, 5.95, 5.87], [0.47, 0.8, 7.64], [2.82, 8.03, 5.4], [6.22, 9.36, 5.62], [9.55, 3.99, 6.95], [5.2, 9.76, 10.26], [0.2, 1.52, 0.1], [10.04, 8.52, 0.09], [4.77, 0.63, 3.54], [8.8, 7.28, 0.89], [8.49, 2.78, 7.58], [2.14, 6.99, 9.46], [10.22, 9.86, 5.02], [4.32, 4.12, 8.54], [3.7, 3.71, 1.22], [2.71, 3.32, 5.59]], "Ni": [[9.2, 5.02, 0.21], [0.92, 0.82, 3.92], [8.78, 7.08, 9.54], [3.72, 8.39, 9.53], [4.81, 3.45, 5.84], [2.37, 7.2, 7.33], [9.99, 9.73, 7.04], [0.85, 3.89, 6.27], [6.41, 7.36, 5.02], [1.29, 3.37, 3.96], [2.43, 6.53, 2.86], [1.49, 8.69, 10.51], [3.83, 6.04, 8.72], [5.05, 6.57, 2.8], [1.87, 1.66, 6.34], [4.4, 1.99, 2.16], [7.53, 3.86, 6.05], [6.55, 3.55, 10.44], [4.42, 0.16, 8.65], [4.04, 6.39, 5.03], [2.77, 10.06, 5.31], [3.19, 10.45, 0.25], [3.2, 8.39, 1.6], [5.4, 8.1, 0.91], [10.5, 2.59, 8.21], [3.0, 10.55, 2.73], [3.07, 4.78, 6.83], [1.83, 1.51, 9.38], [6.59, 10.56, 3.94], [0.54, 3.51, 10.44], [9.05, 6.06, 2.47], [5.78, 2.44, 4.04], [9.89, 8.4, 2.05], [10.53, 10.36, 9.45], [8.97, 0.65, 0.63], [5.54, 4.08, 1.94], [8.16, 10.02, 5.61], [8.11, 2.46, 3.99], [3.57, 2.44, 7.78], [6.59, 0.88, 9.99], [0.94, 8.39, 5.95], [1.89, 4.42, 1.73], [3.24, 1.86, 4.3], [6.41, 10.09, 7.59], [2.8, 3.98, 9.94], [0.62, 10.48, 1.42], [9.92, 6.03, 6.71], [7.13, 1.53, 6.03], [5.35, 10.32, 1.68], [7.94, 3.93, 2.0]], "Ta": [[7.72, 9.24, 0.01], [9.11, 10.55, 3.14], [9.25, 7.7, 4.69], [6.81, 5.16, 3.89], [6.03, 7.37, 9.16], [4.38, 2.09, 10.24], [7.79, 7.91, 7.16], [1.47, 6.04, 5.12], [0.65, 6.38, 0.73], [2.23, 9.9, 7.93], [2.07, 1.98, 1.47], [3.71, 4.29, 3.54], [5.69, 5.56, 6.83], [6.18, 2.72, 8.06], [6.88, 5.92, 0.81], [3.83, 6.01, 0.65], [8.0, 5.08, 8.41], [6.96, 1.67, 1.83], [4.55, 8.78, 3.9], [1.32, 8.81, 3.45], [8.72, 2.72, 9.97], [0.13, 7.87, 8.46], [4.59, 8.3, 6.92], [4.76, 0.73, 6.02], [10.08, 2.79, 2.19], [9.84, 1.8, 5.72], [7.28, 8.25, 2.64], [9.52, 4.59, 4.54], [8.45, 0.54, 8.21], [1.02, 5.07, 8.52]]}}, "density": {"method": "The volume that VASP's r²SCAN gave after the learned potential's quench.", "known_error": "Against 31 measured amorphous metals it was 3% high on average, and its root-mean-square error in a change was 9%.", "g_per_cm3": 12.1}, "resistivity": {"method": "Calculated by the Kubo–Greenwood formula, in r²SCAN without spin, by our plane-wave PAW DFT code, at 500 eV on a shifted 3×3×3 mesh. The formula's delta function is broadened to a half-width of 0.1 eV at 1/e of its height. The conductivity is averaged over the axes. The structure is VASP's relaxed one, with no thermal motion, so the temperature enters only by the Fermi function. Spin–orbit coupling, localisation beyond the cell, and a real sample's impurities, voids and surfaces are left out.", "known_error": "It narrowly missed our bar on 93 measured amorphous metals with under 40% of Mn, Fe and Co. It was about 10% low on average, and the root-mean-square error of the logarithm was 26% (32% among films), against 53% for one constant. By a split made afterwards, the 71 that are based on transition metals give 21% against 28%, with 83% of clearly different pairs in the right order, where our bar is 85%. All ten that measure over 300 µΩ cm came out at 0.4 to 0.7 of that. Only one of the 93 held nitrogen, and none was a boride or phosphide of an early transition metal.", "cautions": ["Some of these results are doubtful; see the notes after them."], "at_300_k_microohm_cm": 206.0, "at_other_broadenings_microohm_cm": {"0.05 eV": 212.0, "0.2 eV": 195.0, "0.4 eV": 178.0}, "notes_on_the_results": {"cautions": ["In this cell, the program found no broadening at which the conductivity is level at 300 K.", "The ten checked alloys that were calculated at over 200 µΩ cm came out at 0.5 to 1.4 of their measured values, and mostly too low."]}}, "density_of_states": {"method": "Our sums over the same levels, in r²SCAN without spin, by our plane-wave PAW DFT code, each broadened by exp(−x²/s²) with s = 0.15 eV, and counting both spins.", "known_error": "It wasn't checked against measurements. A measured Sommerfeld coefficient is larger than the bare one, by the electrons' coupling to vibrations and spins.", "at_the_fermi_level_per_ev_and_atom": 0.6}, "run_times": ["r²SCAN ground state and Kubo–Greenwood sums in our DFT code (100 atoms): 201 s on 16 vCPUs (AMD EPYC)."]}